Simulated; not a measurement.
{"formula": "Ce15B8N25", "space_group": "R-3c", "property": "a calculation that gave no result", "of": "relaxed structure and ground state", "method": {"name": "rev-vdW-DF2", "program": "VASP 6.6.1", "in_general": "The crystal is relaxed with density functional theory in VASP, a plane-wave PAW code, using rev-vdW-DF2, a nonlocal van der Waals functional, with spin. DFT starts from a learned potential's guess (PET-MAD or PET-OMat) where that lies near the starting structure, and from the starting structure too where the guess goes far. A few collinear magnetic orders are tried wherever a moment survives, and the relaxation keeps the starting symmetry unless such an order lowers it. All this is at 0 K, for perfectly ordered crystals, without zero-point energy, spin–orbit coupling or a Hubbard U. VASP gives the energies, forces and stresses, and our own optimiser moves the atoms and the cell, with the stress corrected for the finite cutoff."}, "notes": ["Its times may leave out other runs that it had begun."], "structure": {"relaxed_in": null, "starting_structure": "a measured one from the Crystallography Open Database", "before_relaxation": {"space_group": "R-3c", "cell": {"a": 14.5, "c": 21.155}, "sites": [["Ce", "18e", 0.1494, 0, 0.25], ["Ce", "36f", 0.0018, 0.2597, 0.8373], ["Ce", "36f", 0.0161, 0.158, 0.0719], ["B", "12c", 0, 0, 0.165], ["B", "36f", 0.029, 0.469, 0.626], ["N", "6b", 0, 0, 0], ["N", "36f", 0.003, 0.207, 0.957], ["N", "36f", 0.0077, 0.4833, 0.4203], ["N", "36f", 0.0147, 0.1063, 0.8333], ["N", "36f", 0.044, 0.453, 0.821]]}}, "notes_on_the_results": {"notes": ["It was stopped before it finished."]}, "run_times": {"this_calculation": ["The learned potential PET-MAD, first guess at the structure, which DFT may not use (96 atoms): 20 s on 4 vCPUs (AMD EPYC).", "VASP, rev-vdW-DF2 single point (96 atoms, 4 k-points, spin-polarised, light settings): 3.8 h on 32 vCPUs (Intel Xeon).", "The learned potential PET-OMat, finite-difference Hessian to precondition DFT's relaxation (96 atoms): 29 s on 4 vCPUs (AMD EPYC).", "VASP, rev-vdW-DF2 relaxation, unfinished (96 atoms, 3×3×3 k-mesh, spin-polarised): 5.0 h on 32 vCPUs (Intel Xeon).", "Together these used 281 vCPU-hours."]}}